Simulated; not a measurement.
{"formula": "BeZnSn2As4", "space_group": "I-42m", "property": "Seebeck coefficient against doping and temperature", "of": {"carriers": "holes"}, "method": {"name": "Boltzmann equation at a constant relaxation time, on r²SCAN's bands with spin–orbit coupling", "program": "The DFT code and BoltzTraP2 26.3.1", "known_error": "In our tests on 18 doped crystals with gaps under 1 eV in r²SCAN, it missed 76 measured coefficients by 24 μV/K in the median, and nine in ten by under 100."}, "notes": ["The undoped values hang on the gap, and the coefficient above all on the assumption that electrons and holes have the same relaxation time. At 300 K they hold only for a perfect crystal, since a real one's defects can outnumber so few carriers.", "Each mass is that of one parabolic band with as many holes and the same conductivity or Seebeck coefficient. Those are of the holes alone, and count the undoped crystal's own among them.", "The values without an axis are for grains of all orientations side by side.", "While one sign of carrier conducts, the coefficient depends on how the relaxation time changes with energy, and not on its length. The second set of values has scattering in proportion to the density of states, which in doped crystals missed measurements by more, nearly always falling short, and sometimes had the wrong sign.", "Doping only moves the Fermi level in the static crystal's bands, which is crude at 10²¹ per cm³. Phonon drag and polarons are left out, and whether the crystal can be so doped or so heated isn't calculated.", "The remaining notes are on the crystal's structure and ground state.", "With spin–orbit coupling a gap in r²SCAN is usually too narrow, so it needn't be nearer the real one than the gap without."], "caution": "Some of these results are doubtful; see the notes after them.", "values": {"net_doping_per_cm3": [1e+18, 1e+19, 1e+20, 1e+21], "seebeck_coefficient_microvolt_per_K": {"300 K": [322, 182, 92, 39], "600 K": [309, 317, 171, 75], "900 K": [-95, 284, 234, 106]}, "seebeck_coefficient_with_scattering_by_density_of_states_microvolt_per_K": {"300 K": [197, 48, 34, 19], "600 K": [112, 158, 65, 33], "900 K": [-213, 46, 102, 46]}, "seebeck_coefficient_by_axis_microvolt_per_K": {"a": {"300 K": [311, 174, 92, 38], "600 K": [309, 311, 168, 73], "900 K": [-98, 278, 228, 102]}, "c": {"300 K": [362, 204, 92, 42], "600 K": [307, 332, 180, 80], "900 K": [-86, 298, 246, 112]}}, "conductivity_over_relaxation_time_1e18_per_ohm_m_s": {"300 K": [0.099, 0.78, 6.1, 50], "600 K": [0.089, 0.66, 5.8, 49], "900 K": [0.5, 0.71, 5.5, 48]}, "conductivity_over_relaxation_time_by_axis_1e18_per_ohm_m_s": {"a": {"300 K": [0.12, 0.87, 6.5, 49], "600 K": [0.096, 0.71, 6.1, 48], "900 K": [0.53, 0.74, 5.7, 47]}, "c": {"300 K": [0.066, 0.62, 5.4, 51], "600 K": [0.076, 0.56, 5.2, 50], "900 K": [0.45, 0.64, 5.1, 49]}}, "undoped_seebeck_coefficient_microvolt_per_K": {"300 K": -255, "600 K": -203, "900 K": -158}, "undoped_seebeck_coefficient_with_scattering_by_density_of_states_microvolt_per_K": {"300 K": -177, "600 K": -272, "900 K": -231}, "undoped_seebeck_coefficient_by_axis_microvolt_per_K": {"a": {"300 K": -204, "600 K": -196, "900 K": -161}, "c": {"300 K": -383, "600 K": -219, "900 K": -150}}, "undoped_conductivity_over_relaxation_time_1e18_per_ohm_m_s": {"300 K": 0.00058, "600 K": 0.076, "900 K": 0.54}, "undoped_conductivity_over_relaxation_time_by_axis_1e18_per_ohm_m_s": {"a": {"300 K": 0.00063, "600 K": 0.079, "900 K": 0.57}, "c": {"300 K": 0.0005, "600 K": 0.068, "900 K": 0.49}}, "undoped_carriers_of_each_sign_per_cm3": {"300 K": 1900000000000000.0, "600 K": 3e+17, "900 K": 2.4e+18}, "fermi_level_below_the_valence_band_top_eV": {"300 K": [-0.02, 0.05, 0.17, 0.43], "600 K": [-0.13, -0.01, 0.14, 0.42], "900 K": [-0.2, -0.1, 0.09, 0.4]}, "conductivity_mass_in_electron_masses": {"300 K": [0.28, 0.36, 0.46, 0.57], "600 K": [0.41, 0.43, 0.49, 0.58], "900 K": [0.48, 0.48, 0.51, 0.59]}, "seebeck_mass_in_electron_masses": {"300 K": [0.26, 0.38, 0.7, 1.3], "600 K": [0.55, 0.6, 0.8, 1.3], "900 K": [0.79, 0.81, 0.93, 1.3]}, "highest_power_factor_over_relaxation_time_1e10_W_per_m_K2_s": {"300 K": 8.0, "600 K": 28, "900 K": 53}, "doping_at_that_power_factor_per_cm3": {"300 K": 7e+20, "600 K": 9e+20, "900 K": 1e+21}, "seebeck_coefficient_at_that_power_factor_microvolt_per_K": {"300 K": 47, "600 K": 81, "900 K": 107}, "with_a_coefficient_of_at_least_100_microvolt_per_K": {"highest_power_factor_over_relaxation_time_1e10_W_per_m_K2_s": {"300 K": 5.0, "600 K": 26}, "doping_at_that_power_factor_per_cm3": {"300 K": 8e+19, "600 K": 5e+20}, "seebeck_coefficient_at_that_power_factor_microvolt_per_K": {"300 K": 101, "600 K": 101}}, "gap_of_these_bands_eV": 0.37}, "structure": {"cell": {"a": 5.781, "c": 11.359}, "sites": [["Be", "2a", 0, 0, 0], ["Zn", "2b", 0, 0, 0.5], ["Sn", "4d", 0, 0.5, 0.25], ["As", "8i", 0.2364, 0.2364, 0.1066]], "relaxed_in": "r²SCAN", "starting_structure": "a calculated one from the Alexandria database"}, "ground_state": {"method": "r²SCAN", "program": "dft", "energy_above_hull_meV_per_atom": 4, "magnetic_order": "none"}, "notes_on_the_results": {"notes": ["The undoped crystal's own electrons and holes change the coefficient by 10 μV/K or more up to 10¹⁸ per cm³ at 600 K and up to 10¹⁹ at 900 K, and the second set's often at heavier doping and lower temperature too. Those values, of which some even have their sign reversed, hang on the gap, and on giving electrons and holes the same relaxation time. r²SCAN usually makes a gap too narrow. HSE06 gives these bands a gap of 0.73 eV.", "The bands have a gap of 0.37 eV, against a gap of 0.48 eV without spin–orbit coupling.", "Within 0.3 eV of their top, the valence bands have maxima at Γ (one valley) and at Γ (one valley, 0.14 eV lower).", "The sums count the calculated bands' states within 1.2 eV of the band edges, with BoltzTraP2's limit on the Fermi function's argument (fd._FD_XMAX) set to 60. For the second set, our script finds the mean squared velocity at each energy in bins of 0.005 meV, on up to eight randomly shifted k-meshes.", "BoltzTraP2 interpolated the bands from 197 k-points that symmetry leaves distinct, and misses further points near the edges by about 1 meV. As a check, the sums were repeated with those further points in the interpolation, with other random shifts. That changes the given tables of Seebeck coefficients and conductivities by 6% or less, with a coefficient's size taken as at least 86 μV/K and at most 500.", "The highest power factor is sought among the dopings of 10¹⁷ to 10²¹ per cm³ that give the coefficient the carriers' own sign, and leave the Fermi level within 0.5 eV of the gap. At 300 and 600 K its coefficient is under 100 μV/K in size, so the carriers' own conduction of heat would leave a poor thermoelectric.", "The remaining notes are on the crystal's structure and ground state.", "In r²SCAN, a gap as narrow as this crystal's is often half the real one, or less."]}, "run_times": {"this_property": ["r²SCAN+SOC single point with band energies, 4 runs (8 atoms, 5×5×5 k-mesh): from 15 s (bands at 38 k-points) to 28 s (bands at 84 k-points) on 16 vCPUs (AMD EPYC), summing to 83 s.", "BoltzTraP2, band interpolation and Boltzmann transport, 2 runs (8 atoms, 12 bands): 32 s (197 irreducible k-points) and 35 s (233 irreducible k-points) on 4 vCPUs (AMD EPYC).", "BoltzTraP2, band interpolation and search for valleys (8 atoms, 12 bands, 197 irreducible k-points): 8 s on 4 vCPUs (AMD EPYC).", "Together these used 27 vCPU-minutes."]}}